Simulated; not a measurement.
{"formula": "Y2MnPdO6", "space_group": "P2_1/c", "property": "Bader charges", "method": {"name": "r²SCAN+U (U = 1.7 eV on Mn), with Bader's analysis of the density", "program": "our DFT code", "known_error": "In our tests on over 100 crystals, our DFT code's and VASP's mean charges of an element differed by 0.01 e in the median, and by about 0.3 e at most, in perchlorates, where our DFT code's match a calculation with all the electrons."}, "notes": ["A Bader charge is not an oxidation state: in a salt it's usually smaller, and in an alloy it also counts how the atoms share the space.", "Our own script averages the atoms' charges, and gives any maximum of the density on a bond between two like atoms of a non-metal or metalloid to those atoms.", "The remaining notes are on the crystal's structure and ground state.", "r²SCAN+U can choose the wrong magnetic order, or give one to a crystal that really has none."], "caution": "The crystal's structure or ground state is in some doubt; see the notes after the results.", "structure": {"cell": {"a": 5.297, "b": 5.715, "c": 9.183, "beta": 123.89}, "sites": [["Y", "4e", 0.2756, 0.076, 0.7522], ["Mn", "2a", 0, 0, 0], ["Pd", "2d", 0.5, 0, 0.5], ["O", "4e", 0.1102, 0.0508, 0.2352], ["O", "4e", 0.2363, 0.7121, 0.0675], ["O", "4e", 0.3526, 0.1756, 0.0548]], "relaxed_in": "r²SCAN+U (U = 1.7 eV on Mn)", "starting_structure": "a calculated one from the Open Quantum Materials Database"}, "values": {"mean_charges_e": {"Y": 2.25, "Mn": 1.94, "Pd": 1.06, "O": -1.25}, "mean_basin_volumes_Å3": {"Y": 12.1, "Mn": 6.8, "Pd": 13.1, "O": 11.9}}, "ground_state": {"method": "r²SCAN+U", "program": "our DFT code", "energy_above_hull_meV_per_atom": 80, "magnetic_order": "ferromagnetic", "kind_of_order_is_decided_in_this_method": false}, "notes_on_the_results": {"notes": ["The remaining notes are on the crystal's structure and ground state.", "The magnetic order is undecided, since the lowest states are too close to rank with confidence.", "The crystal has moments on Pd, which has no U, and in our tests on such compounds the gap in r²SCAN+U was typically a third of HSE06's."]}, "run_times": {"this_property": ["Our DFT code, r²SCAN+U single point with Bader charges (20 atoms, 168 k-points, spin-polarised): 40 s on 16 vCPUs (AMD EPYC)."]}}